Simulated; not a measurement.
{"formula": "CrB2", "space_group": "P6/mmm", "property": "altermagnetism and spin splitting", "method": {"name": "r²SCAN", "program": "dft", "known_error": "Its classing of a given order agreed with a second analysis for all 137 antiferromagnets in our tests, so it is as sure as the calculated order and structure."}, "notes": ["The remaining notes are on the crystal's structure and ground state.", "A non-collinear magnetic order, of which none was calculated, may be lower.", "r²SCAN can give a metal moments that are too large, or that the real one lacks, and can choose the wrong order."], "caution": "The crystal's structure or ground state is in some doubt; see the notes after the results.", "structure": {"cell": {"a": 2.964, "c": 3.082}, "sites": [["Cr", "1a", 0, 0, 0], ["B", "2d", "1/3", "2/3", 0.5]], "relaxed_in": "r²SCAN", "starting_structure": "a measured one from the Crystallography Open Database"}, "values": {"is_altermagnet": false, "largest_spin_moment_within_a_sphere_μB": 1.91}, "measured": ["Measured: ordered moment 0.5 μB (hexagonal C32 (AlB2-type), single crystal, for Cr, neutron scattering).", "Measured: ordered moment 0.5 μB (for Cr, in a cycloidal order, by neutron scattering, on a very thin sample)."], "ground_state": {"method": "r²SCAN", "program": "dft", "energy_above_hull_meV_per_atom": 0, "magnetic_order": "antiferromagnetic"}, "notes_on_the_results": {"notes": ["In the calculated order, spins are opposed in 2/3 of the Cr–Cr pairs at 2.96 Å and in none at 3.08 Å. The real crystal's pattern can be another.", "It isn't an altermagnet, since a translation takes one spin's atoms to the other's, which makes the two spins' bands the same at every k-point. None of the orders that were searched is one.", "The remaining notes are on the crystal's structure and ground state.", "In its magnetic order, a distortion strains the crystal by up to 0.5%, which is averaged out in the structure that is given."]}}